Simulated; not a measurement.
{"material": "amorphous Hf₅₇Zr₁₉Sc₁₆Ti₈ oxide", "family": "amorphous high-κ oxides", "design": {"base": "Hf", "second": "Zr", "second_percent": 19, "third": "Ti", "third_percent": 8, "fourth": "Sc", "fourth_percent": 16, "nitrogen": 0}, "nominal_atomic_percent": {"Hf": 19.52, "O": 65.75, "Sc": 5.48, "Ti": 2.74, "Zr": 6.51}, "method": "The learned potential PET-MAD-S 1.6 cooled 6 melts of about 101 atoms (starting temperature 4000 to 4500 K) at 96 to 280 K/ps, with its pressure corrected to DFT's, to 45% of their starting temperature, and then to 300 K in a few ps. r²SCAN+rVV10 then relaxed each glass's atoms and volume at 0 K. Springs kept the hot anions from pairing. So fast a quench leaves more disorder than a real glass has, and the composition may really crystallise or unmix. VASP then calculated the cells in r²SCAN+rVV10 at one k-point, without spin. A cell counts as relaxed if no force is over 0.15 eV/Å. A learned potential proposes how the ions follow a strain or a field, and directions in which it slides are pinned. That can leave one cell's modulus a fifth too high. The moduli are Voigt's averages, an upper bound. Neighbours are counted within 1.32 times the cation's usual distance to its three nearest anions, and their means are over the cations. The mean bond length averages each kind of bond's median. The formation energy is from the elements' crystals and molecules, whose runs had their own cutoff and k-meshes, with no correction. The electrons' responses are plain r²SCAN's. The spectrum is of independent electrons on a finer mesh, with the empty bands raised by HSE06's shift. Tauc's line is fitted where α is 30,000 to 200,000 per cm, and no gap is given where it ends well below the cells' lowest transitions. The index is at 633 nm, from ε∞ in a finite field, with that spectrum's dispersion.", "check_against_measurements": {"summary": "Against measurements on dense films and bulk glasses of oxides and oxynitrides, this method's mean error, and its root-mean-square error in a change, were: density 1% low and 5% (45 cases); Young's modulus 18% low and 21% (29 cases); index 1% high and 3% (34 cases); dielectric constant κ 3% low and 37% (76 cases); Tauc gap 13% low and 23% (31 cases, and 1 with no value). Over amorphous materials of all sorts, they were 1% high and 2% for 50 bond lengths, and 1% high and 13% for 53 coordination numbers. No formation energy or thermal conductivity was compared.", "properties": {"density": {"bar": "met", "least_change_taken_as_resolved": "12%"}, "Young's modulus": {"bar": "missed, with an error in a change of 21% (23% among films), against a bar of 11% and 64% for predicting no change", "least_change_taken_as_resolved": "26%"}, "refractive index": {"bar": "missed, with an error in a change of 4.1% among films, against a bar of 3.5% and 19% for predicting no change", "least_change_taken_as_resolved": "7%"}, "dielectric constant κ": {"bar": "missed, with an error in a change of 37% (45% among films), against a bar of 15% and 90% for predicting no change", "least_change_taken_as_resolved": "57%"}, "Tauc gap": {"bar": "missed, with an error in a change of 23%, against a bar of 9% and 39% for predicting no change", "least_change_taken_as_resolved": "26%"}, "mean bond length": {"bar": "missed, with an error in a change of 2.7% among films, against a bar of 2% and 22% for predicting no change", "least_change_taken_as_resolved": "4%"}, "mean coordination number": {"bar": "missed, with an error in a change of 13% (15% among films), against a bar of 10% and 69% for predicting no change", "least_change_taken_as_resolved": "17%"}}}, "density_g_per_cm3": {"mean": 7.521, "standard_error": 0.06, "cells": 6}, "youngs_modulus_gpa": {"mean": 144.272, "standard_error": 9.959, "cells": 5}, "refractive_index": {"mean": 2.138, "standard_error": 0.011, "cells": 4}, "static_dielectric_constant": {"mean": 20.735, "standard_error": 0.711, "cells": 4}, "tauc_gap_ev": {"mean": 4.581, "standard_error": 0.074, "cells": 4}, "mean_coordination": {"mean": 6.377, "standard_error": 0.036, "cells": 6}, "mean_bond_length_angstrom": {"mean": 2.104, "standard_error": 0.004, "cells": 6}, "formation_energy_ev_per_atom": {"mean": -3.692, "standard_error": 0.006, "cells": 6}, "reuss_lower_bound_on_youngs_modulus_gpa": 133.259, "neighbours": {"Hf": {"O": {"number": 6.534, "median_distance_angstrom": 2.108}}, "O": {"Hf": {"number": 1.942, "median_distance_angstrom": 2.108}, "Sc": {"number": 0.544, "median_distance_angstrom": 2.132}, "Ti": {"number": 0.217, "median_distance_angstrom": 1.936}, "Zr": {"number": 0.622, "median_distance_angstrom": 2.127}}, "Sc": {"O": {"number": 6.353, "median_distance_angstrom": 2.132}}, "Ti": {"O": {"number": 5.375, "median_distance_angstrom": 1.936}}, "Zr": {"O": {"number": 6.333, "median_distance_angstrom": 2.127}}}, "spectrum": {"note": "Near and below the gap it includes the defect states that so fast a quench leaves.", "photon_energy_ev": [3.6, 4.1, 4.6, 5.1, 5.6, 6.1, 6.6, 7.1, 7.6], "epsilon_2": [0.0, 0.0, 0.023, 0.177, 0.879, 1.523, 2.536, 3.873, 4.882]}, "notes_on_the_results": {"remarks": ["2 of the 6 melts showed Bragg peaks at first, and ended amorphous only when cooled again, faster.", "Cell 5 gave no elastic constants. They came out unstable, which this method's noise can cause.", "HSE06's highest filled and lowest empty levels at Γ, which may be a defect's, lie 5.02, 4.76, 4.63, 4.19 eV apart in the cells. It puts the six levels on each side of the gap 1.23 eV further apart, on average, than r²SCAN does.", "Tauc's line is fitted to the cells' mean r²SCAN spectrum of independent electrons, raised by that much, where α is 30,000 to 200,000 cm⁻¹. α first reaches 10,000 cm⁻¹ at 4.95 eV and 100,000 cm⁻¹ at 5.65 eV.", "The cells' own indices are 2.129, 2.143, 2.115, 2.165, and those cells' mean density is 7.494 g/cm³."]}, "run_times": ["melt and quench on the learned potential PET-MAD-S 1.6 (with VASP's single points, to correct its pressure), 6 runs (97 to 102 atoms): 8,510 to 12,440 s each on 4 vCPUs (AMD EPYC).", "r²SCAN+rVV10 relaxation in VASP, 6 runs (97 to 102 atoms): 313 to 1,542 s each on 16 vCPUs (AMD EPYC, Intel Xeon).", "r²SCAN response to a field in VASP, 4 runs (97 to 102 atoms): 958 to 5,210 s each on 16 vCPUs (AMD EPYC, Intel Xeon).", "r²SCAN+rVV10 force constants in VASP, 4 runs (97 to 102 atoms): 626 to 1,253 s each on 16 vCPUs (AMD EPYC, Intel Xeon).", "r²SCAN+rVV10 elastic constants in VASP, 5 runs (97 to 102 atoms): 1,237 to 1,723 s each on 16 vCPUs (AMD EPYC).", "HSE06 levels in VASP, 4 runs (97 to 102 atoms): 177 to 381 s each on 16 vCPUs (AMD EPYC, Intel Xeon).", "r²SCAN optical spectrum in VASP, 4 runs (97 to 102 atoms): 789 to 1,030 s each on 16 vCPUs (AMD EPYC).", "r²SCAN+rVV10 elastic constants in VASP, with no result: 2,462 s on 16 vCPUs (AMD EPYC)."]}